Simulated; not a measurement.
{"formula": "La2In3Ga", "space_group": "Fmmm", "property": "electric field gradients and quadrupole couplings", "method": {"name": "r²SCAN", "program": "dft", "known_error": "In our tests on 74 crystals, 83 quadrupole couplings of various elements lay typically 10% from the measured ones, and within 25% four times in five, though small ones can be far off."}, "notes": ["The gradients are for atoms at rest. Vzz is the tensor's principal value of largest size. A coupling is the size of eQVzz/h, for the isotope's tabulated quadrupole moment Q (Stone, IAEA, INDC(NDS)-0833, 2021). A site's number counts its element's sites in the structure's order.", "Spin–orbit coupling is left out, which can move the gradients at and beside In. In our tests it moved some heavy elements' by next to nothing, and Bi's in Bi₂Se₃ by over half."], "caution": "Some of these results are doubtful; see the notes after them.", "values": {"sites": {"La1": {"Vzz_1e21_V_per_m2": 2.55, "asymmetry": 0.37, "isotope": "139La", "quadrupole_coupling_size_MHz": 12.7, "highest_NQR_line_MHz": 2.68}, "La2": {"Vzz_1e21_V_per_m2": 3.06, "asymmetry": 0.32, "isotope": "139La", "quadrupole_coupling_size_MHz": 15.2, "highest_NQR_line_MHz": 3.23}, "In1": {"Vzz_1e21_V_per_m2": -1.6, "asymmetry": 0.73, "isotope": "115In", "quadrupole_coupling_size_MHz": 29.8, "highest_NQR_line_MHz": 4.75}, "In2": {"Vzz_1e21_V_per_m2": -1.28, "asymmetry": 0.95, "isotope": "115In", "quadrupole_coupling_size_MHz": 23.8, "highest_NQR_line_MHz": 3.66}, "Ga": {"Vzz_1e21_V_per_m2": 0.43, "asymmetry": 0.06, "Vzz_axis": "along a", "isotope": "69Ga", "quadrupole_coupling_size_MHz": 1.77, "highest_NQR_line_MHz": 0.885}}}, "structure": {"cell": {"a": 9.079, "b": 9.294, "c": 16.098}, "sites": [["La", "8f", 0.25, 0.25, 0.25], ["La", "8g", 0.2496, 0, 0], ["In", "8i", 0, 0, 0.1711], ["In", "16m", 0, 0.2432, 0.4143], ["Ga", "8i", 0, 0, 0.3332]], "relaxed_in": "r²SCAN", "starting_structure": "a calculated one from the Alexandria database"}, "ground_state": {"method": "r²SCAN", "program": "dft", "energy_above_hull_meV_per_atom": 39, "magnetic_order": "none"}, "notes_on_the_results": {"notes": ["At Ga, a coarser mesh of k-points changes the gradient by 16%.", "By Löwdin's projections, Ga's p orbital along the axis of Vzz holds 0.85 electrons, and the two across it 0.77 each on average. These counts move charge from anions to cations, so they compare only between sites with like neighbours, and to about 0.03 electron. In our tests an imbalance of under 0.2 electron followed the gradient poorly.", "At La1, La2, In1 and In2, a coarser mesh of k-points may change the gradient by up to a quarter, or by 0.04 × 10²¹ V/m² where it is small.", "Where the asymmetry is near 1, Vzz's sign and axis say little.", "The remaining notes are on the crystal's structure and ground state.", "The crystal's relaxation moved far from the starting structure."]}, "run_times": {"this_property": ["r²SCAN single point with electric field gradients, 2 runs (12 atoms): 29 s (256 k-points) and 36 s (576 k-points) on 16 vCPUs (Intel Xeon).", "r²SCAN single point (12 atoms, 256 k-points): 12 s on 16 vCPUs (AMD EPYC).", "Together these used 21 vCPU-minutes."]}}